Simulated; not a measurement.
{"reaction": "CuCp + H2O → Cu(OH) + CpH", "what": "Exchange of Cp in (cyclopentadienyl)copper with H2O, in the gas", "ligands": {"Cp": "cyclopentadienyl", "OH": "hydroxo"}, "about": "Each species is calculated as one uncharged molecule in vacuum, in its lowest form found, whatever its form in a real solid, liquid or vapour. Molecules are chosen to fill series, and some have never been made.", "series": ["Exchange of Cp in MCp with H2O, in the gas", "Exchange of X in CuX with H2O, in the gas"], "method": {"program": "The DFT code, in Gaussian basis sets, with all electrons and scalar relativity (X2C).", "structures": "Shapes, conformers and spins were searched with the learned potential OrbMol-v2. The lowest few of each spin were then relaxed in PBE0-D3(BJ), which also gave the harmonic vibrations. That used x2c-TZVPPall on C and H, and the energies' basis on other atoms.", "energies": "Single points on those structures, each with a search for lower electronic states, in x2c-TZVPPall (quadruple zeta from K on) with added diffuse functions, and with no counterpoise correction. Open shells are unrestricted, and so is a singlet where that lowers it. Each species has the spin that is lowest in ωB97M-V, which is the main method. ωB97M(2) is a double hybrid. Its second-order term can fail badly for a partly filled d shell, above all in the first row.", "CCSD(T)": "On restricted Hartree–Fock orbitals, in x2c-TZVPPall, plus MP2's change on going to x2c-QZVPPall with added diffuse functions. Hf to Hg instead have cc-pwCVTZ-PP and cc-pwCVQZ-PP, with core potentials. The valence is correlated, with any shells just under it, and the rest is frozen. It isn't extrapolated to a complete basis.", "thermal_terms": "An ideal gas at 1 bar, of rigid rotors with PBE0-D3(BJ)'s unscaled harmonic vibrations. The entropy of modes under about 100 cm⁻¹ is damped by Grimme's formula. Only one conformer counts, so entropies and free energies of floppy molecules are rough. All the methods share these terms, and the spin–orbit shift.", "charges_and_bond_orders": "Intrinsic charges and spin populations come from the DFT code's own form of intrinsic atomic orbitals, and bond orders are Wiberg–Mayer indices in similar orbitals.", "spin_orbit_coupling": "Only degenerate radicals' first-order lowering is counted, from their PBE0 orbitals, or for a free atom from the DFT code's built-in PBE atom."}, "check_against_measurements": "This reaction counts as unchecked, as the check had too few cases like it. On 30 measured exchange enthalpies (nearly all the mean, per ligand, of replacing all of a centre's halides, methyls or hydrides with HF or water), ωB97M-V is off by a mean of 5 kJ/mol (11%), and passes the marks that were set beforehand.", "check_of_the_search": "Of 139 random reactions that were searched again, with 2.5 times the effort and other random starts, 0 of 263 species and 2 of 32 saddles came out over 4 kJ/mol lower. The largest fall in a barrier was 41 kJ/mol (13%). The reaction enthalpies moved by a mean of 0.1 kJ/mol (0.04%). That leaves out 1 whose repeat hadn't ended.", "doubts": ["Some of these results are doubtful; see the notes after them."], "products_less_reactants": {"enthalpy_at_298_K_kJ_per_mol": {"ωB97M-V": 71.9, "PBE0-D3(BJ)": 69.4, "r²SCAN-D4": 59.2, "ωB97M(2)": 81.0, "CCSD(T)": 90.7}, "agreement": "The 5 values agree on its sign. They span 32 kJ/mol, or 44% of ωB97M-V's.", "its_parts_kJ_per_mol": {"ωB97M-V electronic energy": 72.3, "spin–orbit shift": 0.0, "PBE0-D3(BJ) zero-point energy": 2.4, "heating to 298 K": -2.8}, "PBE0-D3(BJ)_entropy_at_298_K_J_per_mol_K": 26, "ωB97M-V_Gibbs_energy_at_1_bar_kJ_per_mol": {"298 K": 64, "500 K": 59, "700 K": 55}, "D3(BJ)_dispersion's_part_of_PBE0's_value_kJ_per_mol": 3.0}, "barrier": {"path": "One step, in the reactant's spin, in which one molecule of the co-reactant binds to the centre, and passes a hydrogen to the leaving ligand's donor atom. No other mechanism was searched, and one may be faster. Any complex of the two reactants isn't calculated here. Where a Lewis acid meets a base such as NH3 or H2O, the barrier from their complex can be higher by 100 kJ/mol or more.", "search": "It's the lowest found in 16 tries with the learned potential OrbMol-v2, refined in PBE0-D3(BJ). Only the potential's own saddle, which lies close by, was followed downhill to both sides.", "check_against_measurements": "This kind of step is unchecked, as the check had no such case. A check on 9 measured activation energies (of β-hydride elimination from alkyls of B, Al and Ga, and of the decay of SiH4, Si2H6 and GeH4) missed its marks, as only 5 gave a saddle in PBE0. With ωB97M-V added for such saddles, 9 of the same cases give one, and ωB97M-V is off by a mean of 10 kJ/mol (6.3%), and most on Si2H6, whose saddle lies under its products. Its changes between like molecules are 83% off, and too few are clear for a verdict.", "notes": ["In enthalpy the saddle lies below the separate products, so parting those takes more than this barrier."], "from_the_separate_reactants_to_the_saddle_without_tunnelling": {"enthalpy_at_298_K_kJ_per_mol": {"ωB97M-V": 14.4, "PBE0-D3(BJ)": -5.3, "r²SCAN-D4": -31.1, "ωB97M(2)": 10.3, "CCSD(T)": 12.5}, "agreement": "The 5 values disagree on its sign. They span 45 kJ/mol, or 315% of ωB97M-V's.", "its_parts_kJ_per_mol": {"ωB97M-V electronic energy": 23.5, "spin–orbit shift": 0.0, "PBE0-D3(BJ) zero-point energy": -3.2, "heating to 298 K": -5.9}, "PBE0-D3(BJ)_entropy_at_298_K_J_per_mol_K": -139, "ωB97M-V_Gibbs_energy_at_1_bar_kJ_per_mol": {"298 K": 56, "500 K": 85, "700 K": 113}, "D3(BJ)_dispersion's_part_of_PBE0's_value_kJ_per_mol": -8.9}, "saddle_in_PBE0-D3(BJ)": {"imaginary_wavenumber_cm⁻¹": 1124, "breaking": [{"bond": "O–H", "length_Å": 1.396, "order": 0.32}, {"bond": "Cu–C", "length_Å": 2.671, "order": 0.02}], "forming": [{"bond": "C–H", "length_Å": 1.312, "order": 0.5}, {"bond": "Cu–O", "length_Å": 1.903, "order": 0.36}], "moving_hydrogen's_intrinsic_charge_e": 0.28, "centre's_intrinsic_charge_e": 0.75, "atoms_Å": "Cu 0.000 0.000 0.000; C 2.169 -0.481 1.484; C 1.365 -1.505 2.129; C 0.678 -2.212 1.184; C 1.079 -1.748 -0.131; C 2.035 -0.739 0.056; H 3.105 -0.123 1.902; H 1.250 -1.609 3.199; H -0.055 -2.985 1.370; H 0.854 -2.240 -1.069; H 2.624 -0.269 -0.719; O 0.329 1.418 1.225; H 1.357 0.545 1.586; H -0.306 1.596 1.920"}}, "rates": {"method": "Transition-state theory for this one path, with no tunnelling or recrossing, for a free precursor molecule in 100 Pa of the co-reactant. It's capped where the step or its reverse would outrun the collisions of hard spheres 5 Å across. Where the two bind by over about 90 kJ/mol, most of the precursor can be held as their complex, and reacts more slowly than this. It's the forward rate alone, in the high-pressure limit, so a small molecule at a reactor's pressure can be far slower, and a surface far faster. The rates aren't checked against measurements, and an error of 10 kJ/mol changes one 8-fold at 300 °C. The methods share their entropies, whose error can be tenfold too, and isn't in the spread.", "200 °C": {"log10_of_the_rate_per_s": {"ωB97M-V": 0.2, "PBE0-D3(BJ)": 0.5, "r²SCAN-D4": 1.6, "ωB97M(2)": -0.8, "CCSD(T)": -1.9}, "spread_across_methods_in_powers_of_ten": 3.5, "in_ωB97M-V": {"set_by": "the products' parting", "ΔH_kJ_per_mol": 70, "log10_of_the_prefactor_of_exp(−ΔH/RT)_per_s": 8.0}}, "300 °C": {"log10_of_the_rate_per_s": {"ωB97M-V": 1.4, "PBE0-D3(BJ)": 1.7, "r²SCAN-D4": 2.7, "ωB97M(2)": 0.7, "CCSD(T)": -0.2}, "spread_across_methods_in_powers_of_ten": 2.9, "in_ωB97M-V": {"set_by": "the saddle", "ΔH_kJ_per_mol": 15, "log10_of_the_prefactor_of_exp(−ΔH/RT)_per_s": 2.8}}, "400 °C": {"log10_of_the_rate_per_s": {"ωB97M-V": 1.7, "PBE0-D3(BJ)": 2.6, "r²SCAN-D4": 3.4, "ωB97M(2)": 1.7, "CCSD(T)": 1.0}, "spread_across_methods_in_powers_of_ten": 2.4, "in_ωB97M-V": {"set_by": "the saddle", "ΔH_kJ_per_mol": 16, "log10_of_the_prefactor_of_exp(−ΔH/RT)_per_s": 2.9}}}, "species": [{"species": "CuCp", "name": "(cyclopentadienyl)copper", "formula": "C5H5Cu", "spin": "singlet", "spins_tried": ["singlet", "triplet"], "starts_relaxed": {"by the learned potential": 30, "by DFT, until clearly higher": 2}, "in_PBE0-D3(BJ)": {"bonds_to_the_centre": [{"ligand": "Cp", "count": 1, "binds": "by 5 of its 5 possible donor atoms", "distances_Å": {"Cu–C": [2.158, 2.158, 2.158, 2.159, 2.159]}, "sum_of_those_bonds'_orders": 0.66, "ligand's_intrinsic_charge_e": -0.9}], "centre's_charge_e": {"intrinsic": 0.89, "Bader": 0.54}, "dipole_moment_D": 2.35, "highest_filled_level_eV": -5.68, "orbital_gap_eV": 3.53, "zero_point_energy_kJ_per_mol": 216.4, "entropy_at_298_K_J_per_mol_K": 303, "strongest_harmonic_infrared_bands_[cm⁻¹,km/mol]": [[305, 9], [762, 11], [784, 159], [1019, 61], [3254, 8]], "atoms_Å": "Cu 0.000 0.000 0.000; C 1.941 -0.126 0.936; C 1.049 -1.031 1.579; C 0.610 -1.978 0.611; C 1.230 -1.658 -0.630; C 2.053 -0.514 -0.429; H 2.477 0.681 1.412; H 0.791 -1.030 2.627; H -0.038 -2.820 0.797; H 1.134 -2.216 -1.549; H 2.689 -0.052 -1.169"}}, {"species": "H2O", "name": "water", "formula": "H2O", "smiles": "O", "spin": "singlet"}, {"species": "Cu(OH)", "name": "hydroxocopper", "formula": "HCuO", "spin": "singlet", "spins_tried": ["singlet", "triplet"], "starts_relaxed": {"by the learned potential": 14, "by DFT, until clearly higher": 6}, "in_PBE0-D3(BJ)": {"bonds_to_the_centre": [{"ligand": "OH", "count": 1, "distances_Å": {"Cu–O": 1.763}, "bond_order": 0.73, "relaxed_force_constant_N_per_m": 310, "ligand's_intrinsic_charge_e": -0.61}], "centre's_charge_e": {"intrinsic": 0.61, "Bader": 0.56}, "dipole_moment_D": 3.79, "highest_filled_level_eV": -6.85, "orbital_gap_eV": 4.24, "zero_point_energy_kJ_per_mol": 31.8, "entropy_at_298_K_J_per_mol_K": 245, "strongest_harmonic_infrared_bands_[cm⁻¹,km/mol]": [[634, 40], [802, 72], [3876, 42]], "atoms_Å": "Cu 0.000 0.000 0.000; O -0.950 0.888 -1.190; H -0.386 1.514 -1.651"}}, {"species": "CpH", "name": "cyclopentadiene", "formula": "C5H6", "smiles": "C1=CCC=C1", "spin": "singlet"}], "notes_on_the_results": {"doubts": ["CCSD(T) is unsure for Cu(OH), whose T1 diagnostic is 0.041."]}, "run_times": ["search over shapes, conformers and spins, with the learned potential OrbMol-v2, 4 runs (3 to 11 atoms): 13 to 41 s each on 4 vCPUs (AMD EPYC, Intel Xeon).", "PBE0-D3(BJ) relaxations and vibrations, in the DFT code, 4 runs (3 to 11 atoms): 7 to 204 s each on 4 vCPUs (AMD EPYC).", "single points in four functionals, with PBE0's charges and bond orders, in the DFT code, 4 runs (3 to 11 atoms): 13 to 638 s each on 4 vCPUs (AMD EPYC).", "CCSD(T) in a triple-zeta basis, and MP2 in a quadruple-zeta one, in the DFT code, 2 runs (11 to 14 atoms): 72 to 225 s each on 16 vCPUs (AMD EPYC).", "CCSD(T) in a triple-zeta basis, and MP2 in a quadruple-zeta one, in the DFT code, 2 runs (3 atoms): 3 to 12 s each on 4 vCPUs (AMD EPYC).", "CCSD(T) in a triple-zeta basis, and MP2 in a quadruple-zeta one, in the DFT code (11 atoms): 24 s on 8 vCPUs (AMD EPYC).", "search for the saddle point, with the learned potential OrbMol-v2 (14 atoms): 147 s on 4 vCPUs (AMD EPYC).", "PBE0-D3(BJ) saddle search and vibrations, in the DFT code (14 atoms): 121 s on 8 vCPUs (AMD EPYC).", "single points in four functionals, with PBE0's charges and bond orders, in the DFT code (14 atoms): 100 s on 8 vCPUs (AMD EPYC)."]}